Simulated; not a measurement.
{"formula": "Be2TeSe", "space_group": "P-4m2", "property": "orbital make-up of the electronic states", "method": {"name": "r²SCAN, with Löwdin's projections of the states", "program": "our DFT code", "known_error": "In our tests on 61 crystals, our DFT code and VASP agreed within 0.05 eV on a centre and 1 point on a share nine times in ten, but another choice of orbitals often changes a share by 10 to 60% of itself, and typically moves a centre by 0.1 eV, or by 0.3 for an early metal's d and 0.7 for a metal's p."}, "notes": ["Our DFT code projects the states on free atoms' orbitals, made orthogonal by Löwdin's method, and our own script averages over energy, so counts and shares are approximate.", "A shell's centre is the mean energy of the middle 80% of its filled states, over all its element's atoms, and its marks are the means around their 10% and 90% points. Its count includes its share of the bonds, so a formally empty shell has one too.", "Energies are from the valence-band top, and states are counted down to −17 eV. A shell may have gaps between its marks, so its centre is a mean and needn't be a level. Weight in a distant band can pull a mark far out, and the centre too.", "The shares of the highest filled and the lowest empty state are means over any states that are degenerate with them. Those within 0.3 eV can differ, since a flatter band nearby can outweigh that state.", "These states are calculated without spin–orbit coupling, which would split Se 4p and Te 5p.", "The remaining notes are on the crystal's structure and ground state.", "The gap in r²SCAN is typically 20 to 30% too narrow, by our tests.", "With spin–orbit coupling a gap in r²SCAN is usually too narrow, so it needn't be nearer the real one than the gap without."], "caution": "Some of these results are doubtful; see the notes after them.", "values": {"filled_shells": {"Te 5s": {"electrons_per_atom": 1.4, "centre_eV": -11.11, "lower_mark_eV": -11.6, "upper_mark_eV": -8.6}, "Te 5p": {"electrons_per_atom": 4.1, "centre_eV": -2.62, "lower_mark_eV": -5.1, "upper_mark_eV": -0.8}, "Se 4p": {"electrons_per_atom": 4.3, "centre_eV": -3.35, "lower_mark_eV": -5.2, "upper_mark_eV": -1.4}}, "shares_within_0.3_eV_of_the_valence_band_top_percent": {"Te 5p": 58, "Se 4p": 27, "the rest": 15}, "shares_within_0.3_eV_of_the_conduction_band_bottom_percent": {"Te 5s": 5, "Se 4p": 1, "the rest": 94}, "shares_of_the_highest_filled_state_percent": {"Te 5p": 61, "Se 4p": 27, "the rest": 12}, "shares_of_the_lowest_empty_state_percent": {"Te 5s": 2, "the rest": 98}}, "structure": {"cell": {"a": 3.834, "c": 5.407}, "sites": [["Be", "2g", 0, 0.5, 0.2705], ["Te", "1a", 0, 0, 0], ["Se", "1c", 0.5, 0.5, 0.5]], "relaxed_in": "r²SCAN", "starting_structure": "a calculated one from the Open Quantum Materials Database"}, "ground_state": {"method": "r²SCAN", "program": "our DFT code", "energy_above_hull_meV_per_atom": 42, "magnetic_order": "none"}, "notes_on_the_results": {"notes": ["The rest of the states lies in shells that aren't named, such as most elements' outer s, or in no orbital, as between the atoms. At the conduction-band bottom it is so large that the named shells are a poor description."]}, "run_times": {"this_property": ["Our DFT code, r²SCAN single point with density of states (4 atoms, 245 k-points, 2,250-point k-mesh for the density of states): 10 s on 4 vCPUs (AMD EPYC)."]}}